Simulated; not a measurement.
{"formula": "Y4Sn3", "space_group": "I-43d", "property": "electric field gradients and quadrupole couplings", "method": {"name": "r²SCAN", "program": "dft", "known_error": "In our tests on 74 crystals, 83 quadrupole couplings of various elements lay typically 10% from the measured ones, and within 25% four times in five, though small ones can be far off."}, "notes": ["The gradients are for atoms at rest. Vzz is the tensor's principal value of largest size.", "Spin–orbit coupling is left out, which can move the gradients at and beside Sn. In our tests it moved some heavy elements' by next to nothing, and Bi's in Bi₂Se₃ by over half."], "caution": "Some of these results are doubtful; see the notes after them.", "structure": {"cell": {"a": 9.3}, "sites": [["Y", "16c", 0.0699, 0.0699, 0.0699], ["Sn", "12a", 0.375, 0, 0.25]], "relaxed_in": "r²SCAN", "starting_structure": "a calculated one from the Open Quantum Materials Database"}, "values": {"sites": {"Y": {"Vzz_1e21_V_per_m2": -0.85, "asymmetry": 0.0}, "Sn": {"Vzz_1e21_V_per_m2": 7.47, "asymmetry": 0.0, "Vzz_axis": "along ⟨100⟩"}}}, "ground_state": {"method": "r²SCAN", "program": "dft", "energy_above_hull_meV_per_atom": 0, "magnetic_order": "none"}, "notes_on_the_results": {"notes": ["Among the atoms of Sn, Vzz lies along 3 different directions.", "By Löwdin's projections, Sn's p orbital along the axis of Vzz holds 1.09 electrons, and the two across it 1.13 each on average. These counts move charge from anions to cations, so they compare only between sites with like neighbours, and to about 0.03 electron. In our tests an imbalance of under 0.2 electron followed the gradient poorly.", "At Y, a coarser mesh of k-points may change the gradient by up to a quarter, or by 0.04 × 10²¹ V/m² where it is small.", "The remaining notes are on the crystal's structure and ground state.", "The ground state's bands, in r²SCAN, touch or overlap only slightly, and that functional can close a real gap."]}, "run_times": {"this_property": ["r²SCAN single point with electric field gradients, 2 runs (14 atoms): 21 s (6×6×6 k-mesh) and 33 s (8×8×8 k-mesh) on 4 vCPUs (AMD EPYC).", "r²SCAN single point (14 atoms, 6×6×6 k-mesh): 21 s on 4 vCPUs (AMD EPYC).", "Together these used 5.0 vCPU-minutes."]}}